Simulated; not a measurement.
{"formula": "Bi3FeCr2O12", "space_group": "C2/c", "property": "effective masses", "method": {"name": "r²SCAN+U without spin–orbit coupling or phonons, as the bare bands' conductivity masses, averaged over each edge's carriers at 300 K", "program": "The DFT code and BoltzTraP2 26.3.1"}, "notes": ["A carrier's mass is the harmonic mean over directions.", "The distance to the next band is the least at one k-point, among the states within 0.1 eV of the edge.", "The masses are averaged over magnetic domains.", "The moments are held in their order, which a real crystal may have lost at 300 K. Another order, even of nearly the same energy, can halve or double a heavy mass.", "The calculated cell is nearly 6 copies of a smaller one. That folds the bands, so the next band can be the same one, brought from another wavevector.", "These masses can depend strongly on the U, and with the same U two codes differed by a quarter in one of our tests. Real carriers in such a crystal may hop as small polarons, which are left out.", "The remaining notes are on the crystal's structure and ground state.", "In our tests on oxides, the gap in r²SCAN with a U missed measured ones by 0.5 eV on average, and was about as often too wide as too narrow.", "r²SCAN+U can choose the wrong magnetic order, or give one to a crystal that really has none."], "caution": "Some of these results are doubtful; see the notes after them.", "values": {"electron_mass_mₑ": 4.1, "electron_masses_by_direction_mₑ": {"at 4° from c": 1.9, "at 4° from the normal to the bc plane": 7.0, "along b": 12}, "electron_density_of_states_mass_mₑ": 5.1, "effective_density_of_conduction_states_at_300_K_per_cm3": 2.9e+20, "distance_to_the_next_conduction_band_of_its_spin_eV": 0.0, "hole_mass_mₑ": 3.8, "hole_masses_by_direction_mₑ": {"at 10° from c": 2.0, "at 10° from the normal to the bc plane": 6.2, "along b": 7.6}, "hole_density_of_states_mass_mₑ": 5.1, "effective_density_of_valence_states_at_300_K_per_cm3": 2.9e+20, "distance_to_the_next_valence_band_of_its_spin_eV": 0.01}, "structure": {"cell": {"a": 16.467, "b": 11.802, "c": 5.148, "beta": 105.66}, "sites": [["Bi", "4e", 0, 0.1621, 0.25], ["Bi", "8f", 0.1574, 0.3853, 0.4141], ["Fe", "4e", 0, 0.6067, 0.25], ["Cr", "8f", 0.1655, 0.1304, 0.9269], ["O", "8f", 0.0482, 0.3025, 0.5224], ["O", "8f", 0.0897, 0.0559, 0.7386], ["O", "8f", 0.0896, 0.4622, 0.0242], ["O", "8f", 0.1215, 0.2119, 0.1279], ["O", "8f", 0.208, 0.2058, 0.7337], ["O", "8f", 0.2404, 0.0513, 0.1173]], "relaxed_in": "r²SCAN+U (U = 2.5 eV on Fe and 1 eV on Cr)", "starting_structure": "a guess, made by putting other elements into another crystal's structure, and relaxing or resizing it with learned potentials"}, "ground_state": {"method": "r²SCAN+U", "program": "dft", "energy_above_hull_meV_per_atom": 0, "magnetic_order": "antiferromagnetic"}, "notes_on_the_results": {"on_the_method": {"known_error": "We have no test on magnets or on bands as narrow as its electrons' and holes', whose masses depend strongly on the functional and the U, and whose real carriers often hop as small polarons."}}, "run_times": {"this_property": ["r²SCAN+U single point with band energies, 10 runs (72 atoms, 48 k-points, spin-polarised): from 2.0 min (bands at 1 k-point) to 9.8 min (bands at 160 k-points) on 16 vCPUs (AMD EPYC), summing to 68 min.", "BoltzTraP2, band interpolation and Boltzmann transport (72 atoms, 42 bands, 518 irreducible k-points): 14 s on 4 vCPUs (AMD EPYC).", "Together these used 18 vCPU-hours."]}}